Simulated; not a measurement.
{"formula": "K3Ga2Sb2", "space_group": "Immm", "property": "Bader charges", "method": {"name": "r²SCAN+rVV10, with Bader's analysis of the density", "program": "our DFT code", "known_error": "In our tests on over 100 crystals, our DFT code's and VASP's mean charges of an element differed by 0.01 e in the median, and by about 0.3 e at most, in perchlorates, where our DFT code's match a calculation with all the electrons."}, "notes": ["A Bader charge is not an oxidation state: in a salt it's usually smaller, and in an alloy it also counts how the atoms share the space.", "Our own script averages the atoms' charges, and gives any maximum of the density on a bond between two like atoms of a non-metal or metalloid to those atoms.", "Electrons between the atoms, as in an electride, count as an atom's unless the density has a maximum there.", "The values leave out spin–orbit coupling."], "values": {"mean_charges_e": {"K": 0.75, "Ga": -0.12, "Sb": -1.02}, "mean_basin_volumes_Å3": {"K": 24.1, "Ga": 28.2, "Sb": 53.2}}, "structure": {"cell": {"a": 4.331, "b": 5.411, "c": 20.055}, "sites": [["K", "2a", 0, 0, 0], ["K", "4j", 0.5, 0, 0.1839], ["Ga", "4i", 0, 0, 0.4405], ["Sb", "4j", 0.5, 0, 0.3657]], "relaxed_in": "r²SCAN+rVV10", "starting_structure": "a calculated one from the Alexandria database"}, "ground_state": {"method": "r²SCAN+rVV10", "program": "our DFT code", "energy_above_hull_meV_per_atom": 0, "magnetic_order": "none"}, "run_times": {"this_property": ["Our DFT code, r²SCAN+rVV10 single point with Bader charges (7 atoms, 392 k-points): 31 s on 4 vCPUs (Intel Xeon)."]}}